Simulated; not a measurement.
{"formula": "AgInSnSe3", "space_group": "Cmcm", "property": "effective masses", "method": {"name": "r²SCAN+rVV10 without spin–orbit coupling or phonons, as the bare bands' conductivity masses, averaged over each edge's carriers at 300 K", "program": "The DFT code and BoltzTraP2 26.3.1", "known_error": "In our tests against HSE06 with spin–orbit coupling, r²SCAN's mean masses were 8% off for the electrons of 12 semiconductors and 13% off for the holes of nine, which were mostly too light."}, "notes": ["A carrier's mass is the harmonic mean over directions.", "The distance to the next band is the least at one k-point, among the states within 0.1 eV of the edge.", "Coordinates of k are in the reciprocal axes of the conventional cell.", "The remaining notes are on the crystal's structure and ground state.", "r²SCAN+rVV10 puts Cu's and Ag's filled d levels too high, so such a compound's gap is typically 0.6 to 1.1 eV too narrow, and can close."], "values": {"electron_mass_mₑ": 0.37, "electron_masses_by_direction_mₑ": {"along a": 0.28, "along b": 0.44, "along c": 0.44}, "electron_density_of_states_mass_mₑ": 0.7, "effective_density_of_conduction_states_at_300_K_per_cm3": 1.5e+19, "conduction_bottom_at": "Γ", "distance_to_the_next_conduction_band_eV": 0.38, "hole_mass_mₑ": 0.51, "hole_masses_by_direction_mₑ": {"along c": 0.33, "along b": 0.56, "along a": 0.94}, "hole_density_of_states_mass_mₑ": 1.4, "effective_density_of_valence_states_at_300_K_per_cm3": 4.3e+19, "valence_top_at": "near k = (0.07, 0, 0.26)", "distance_to_the_next_valence_band_eV": 0.27}, "structure": {"cell": {"a": 3.923, "b": 13.795, "c": 10.978}, "sites": [["Ag", "4c", 0, 0.343, 0.25], ["In", "4a", 0, 0, 0], ["Sn", "4c", 0, 0.6805, 0.25], ["Se", "4c", 0, 0.0409, 0.25], ["Se", "8f", 0, 0.3643, 0.0191]], "relaxed_in": "r²SCAN+rVV10", "starting_structure": "a calculated one from the Open Quantum Materials Database"}, "ground_state": {"method": "r²SCAN+rVV10", "program": "dft", "energy_above_hull_meV_per_atom": 44, "magnetic_order": "none"}, "run_times": {"this_property": ["r²SCAN+rVV10 single point with band energies, 6 runs (12 atoms, 96 k-points): from 12 s (bands at 48 k-points) to 45 s (bands at 320 k-points) on 16 vCPUs (AMD EPYC), summing to 2.7 min.", "r²SCAN+rVV10 single point with band energies (12 atoms, 96 k-points, bands at 1 k-point): 16 s on 4 vCPUs (AMD EPYC).", "BoltzTraP2, band interpolation and Boltzmann transport (12 atoms, 4 bands, 776 irreducible k-points): 19 s on 4 vCPUs (AMD EPYC).", "Together these used 45 vCPU-minutes."]}}